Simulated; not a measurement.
{"material": "amorphous Si₇₂C₂₈ at 2.301 g/cm³", "family": "covalent amorphous films", "design": {"base": "Si", "second": "C", "second_percent": 28, "third": null, "third_percent": 0, "fourth": null, "fourth_percent": 0, "packing": 94}, "nominal_atomic_percent": {"C": 28.0, "Si": 72.0}, "method": "One cell of this glass, which learned potentials quenched from the melt and DFT then relaxed. One cell's values scatter about the glass's. Springs hindered gas molecules from forming while it was hot, and where there is Si they also hinder any O from bonding to C or H. The density is an input. So fast a quench leaves far more dangling bonds than a real film has, and the composition may really crystallise or unmix. VASP then calculated the cells in r²SCAN+rVV10 at one k-point, without spin. A cell counts as relaxed if no force is over 0.15 eV/Å. A learned potential proposes how the ions follow a strain or a field, and directions in which it slides are pinned. That can leave one cell's modulus a fifth too high. The moduli are Voigt's averages, an upper bound. Neighbours are counted within 0.4 Å of the sum of their covalent radii but not across four-membered rings, and their means are over the atoms other than hydrogen. The mean bond length averages each kind of bond's median, and leaves out bonds to hydrogen. The formation energy is from the elements' crystals and molecules, whose runs had their own cutoff and k-meshes, with no correction. The electrons' responses are plain r²SCAN's. The spectrum is of independent electrons on a finer mesh, with the empty bands raised by HSE06's shift. The index is at 633 nm, from ε∞ in a finite field, with that spectrum's dispersion. A defect's absorption can pull a cell's index below √ε∞.", "check_against_measurements": {"summary": "Against measurements on deposited films, at their measured densities, this method's mean error, and its root-mean-square error in a change, were: Young's modulus 15% high and 31% (9 cases, and 4 with no value); index 31% high and 76% (10 cases, and 7 with no value); dielectric constant κ 4% low and 23% (13 cases, and 1 with no value). Over amorphous materials of all sorts, they were 1% high and 2% for 50 bond lengths, and 1% high and 13% for 53 coordination numbers. The index did no better than predicting no change. No formation energy or thermal conductivity was compared.", "properties": {"Young's modulus": {"bar": "missed, with an error in a change of 31%, against a bar of 22% and 143% for predicting no change", "least_change_taken_as_resolved": "37%"}, "dielectric constant κ": {"bar": "missed, with an error in a change of 23%, against a bar of 15% and 40% for predicting no change", "least_change_taken_as_resolved": "27%"}, "mean bond length": {"bar": "missed, with an error in a change of 2.7% among films, against a bar of 2% and 22% for predicting no change", "least_change_taken_as_resolved": "4%"}, "mean coordination number": {"bar": "missed, with an error in a change of 13% (15% among films), against a bar of 10% and 69% for predicting no change", "least_change_taken_as_resolved": "17%"}}, "failed": {"refractive index": "an error in a change of 76%, against a bar of 3.5% and 18% for predicting no change"}}, "atoms_in_the_cell": {"C": 28, "Si": 72}, "density_g_per_cm3": 2.301, "youngs_modulus_gpa": 141.452, "mean_coordination": 3.84, "mean_bond_length_angstrom": 2.159, "formation_energy_ev_per_atom": 0.295, "pressure_gpa": -9.643, "bulk_modulus_gpa": 63.117, "shear_modulus_gpa": 62.785, "failures": [], "structure_from_the_learned_potential": {"cubic_cell_side_angstrom": 11.939, "positions_angstrom": {"C": [[8.627, 5.237, 6.724], [1.525, 0.734, 11.416], [4.388, 5.094, 0.521], [11.342, 9.882, 3.788], [7.204, 10.023, 7.949], [4.44, 9.839, 1.807], [11.661, 7.482, 1.697], [0.16, 10.29, 10.211], [2.654, 0.618, 2.443], [11.492, 0.703, 2.153], [5.262, 2.775, 10.035], [3.446, 2.86, 0.691], [1.338, 10.125, 1.267], [4.619, 8.322, 8.032], [4.677, 0.26, 0.046], [9.935, 8.287, 7.084], [3.106, 9.817, 10.755], [5.864, 9.527, 10.667], [2.517, 10.262, 4.391], [1.265, 7.199, 4.299], [9.207, 9.956, 9.827], [10.18, 10.186, 0.829], [9.858, 6.963, 4.178], [7.191, 7.909, 5.798], [7.263, 0.374, 10.147], [9.645, 11.215, 6.466], [4.745, 11.602, 8.679], [10.228, 0.814, 11.19]], "Si": [[4.237, 3.401, 4.244], [0.787, 10.383, 8.374], [8.56, 7.604, 2.893], [2.971, 11.812, 7.943], [9.875, 4.046, 5.83], [1.629, 5.465, 3.253], [8.033, 1.449, 8.729], [2.312, 8.052, 10.71], [11.735, 1.426, 0.317], [0.0, 1.578, 8.1], [10.053, 5.125, 3.63], [4.46, 9.826, 9.334], [5.268, 6.614, 1.061], [1.624, 4.629, 6.663], [1.027, 1.057, 3.349], [10.436, 10.85, 10.935], [7.74, 7.052, 9.429], [5.713, 0.7, 1.759], [1.465, 8.209, 1.092], [11.514, 11.606, 6.759], [3.01, 1.111, 0.639], [4.583, 10.299, 11.909], [7.144, 2.514, 1.136], [6.59, 8.314, 7.619], [2.775, 10.693, 2.478], [6.002, 11.29, 7.123], [11.699, 5.536, 1.841], [8.152, 0.584, 6.502], [1.858, 3.449, 4.522], [8.521, 5.012, 8.679], [8.989, 7.125, 5.987], [5.909, 7.596, 10.861], [7.358, 10.429, 9.816], [11.587, 3.794, 7.525], [11.723, 8.197, 7.461], [5.923, 6.55, 5.309], [6.679, 3.376, 8.724], [4.05, 6.949, 9.327], [8.672, 2.234, 4.715], [9.589, 8.165, 10.423], [0.143, 4.029, 11.851], [0.75, 10.971, 4.699], [3.477, 3.277, 9.524], [3.768, 11.411, 5.462], [11.583, 10.683, 1.998], [9.706, 0.627, 3.113], [3.649, 4.195, 2.059], [5.165, 3.418, 11.927], [6.712, 6.016, 2.975], [10.019, 8.281, 0.936], [1.557, 10.764, 11.359], [0.071, 8.385, 9.827], [7.902, 3.891, 3.042], [10.18, 1.812, 9.598], [4.115, 1.141, 3.553], [6.297, 10.437, 2.503], [9.682, 10.614, 4.59], [3.598, 4.988, 7.942], [9.115, 9.846, 7.747], [10.637, 4.131, 9.728], [8.545, 11.098, 1.434], [2.818, 8.375, 4.35], [3.851, 7.532, 6.393], [1.898, 1.402, 9.539], [7.59, 9.259, 4.291], [3.749, 8.079, 2.153], [8.336, 0.838, 11.724], [2.727, 4.261, 11.572], [11.526, 7.925, 3.627], [5.416, 0.819, 10.226], [1.405, 6.902, 6.177], [6.755, 4.665, 6.575]]}}, "structure_relaxed_by_dft": {"cubic_cell_side_angstrom": 11.939, "positions_angstrom": {"C": [[8.58, 5.22, 6.706], [1.517, 0.748, 11.431], [4.397, 5.102, 0.528], [11.352, 9.859, 3.781], [7.208, 10.039, 7.958], [4.447, 9.85, 1.8], [11.68, 7.471, 1.687], [0.158, 10.302, 10.229], [2.65, 0.644, 2.453], [11.48, 0.688, 2.163], [5.25, 2.77, 10.053], [3.458, 2.877, 0.724], [1.351, 10.131, 1.266], [4.632, 8.334, 8.025], [4.66, 0.276, 0.046], [9.942, 8.286, 7.068], [3.106, 9.833, 10.739], [5.865, 9.539, 10.674], [2.529, 10.262, 4.367], [1.307, 7.174, 4.27], [9.201, 9.95, 9.833], [10.182, 10.174, 0.827], [9.867, 6.957, 4.191], [7.184, 7.916, 5.8], [7.256, 0.37, 10.165], [9.656, 11.185, 6.464], [4.755, 11.621, 8.672], [10.203, 0.814, 11.2]], "Si": [[4.245, 3.405, 4.281], [0.803, 10.426, 8.422], [8.567, 7.584, 2.884], [2.986, 11.849, 7.955], [9.861, 4.019, 5.83], [1.64, 5.428, 3.235], [8.012, 1.431, 8.723], [2.324, 8.048, 10.71], [11.72, 1.419, 0.327], [11.918, 1.55, 8.116], [10.045, 5.119, 3.628], [4.475, 9.835, 9.33], [5.281, 6.631, 1.043], [1.632, 4.61, 6.696], [1.018, 1.066, 3.361], [10.423, 10.857, 10.944], [7.743, 7.055, 9.416], [5.703, 0.713, 1.756], [1.487, 8.209, 1.089], [11.52, 11.572, 6.756], [3.0, 1.132, 0.653], [4.575, 10.312, 11.905], [7.129, 2.529, 1.13], [6.592, 8.328, 7.624], [2.777, 10.722, 2.471], [6.022, 11.299, 7.13], [11.68, 5.517, 1.854], [8.142, 0.566, 6.501], [1.866, 3.453, 4.576], [8.48, 4.994, 8.671], [8.967, 7.095, 5.973], [5.91, 7.609, 10.865], [7.349, 10.434, 9.832], [11.578, 3.778, 7.513], [11.722, 8.223, 7.398], [5.892, 6.565, 5.291], [6.638, 3.359, 8.722], [4.066, 6.931, 9.316], [8.682, 2.203, 4.719], [9.592, 8.167, 10.432], [0.12, 4.027, 11.853], [0.757, 10.959, 4.695], [3.459, 3.315, 9.542], [3.804, 11.41, 5.424], [11.593, 10.669, 1.992], [9.7, 0.594, 3.105], [3.644, 4.246, 2.096], [5.165, 3.421, 11.937], [6.715, 6.028, 2.964], [10.039, 8.262, 0.94], [1.564, 10.786, 11.374], [0.092, 8.404, 9.838], [7.911, 3.883, 3.046], [10.154, 1.802, 9.596], [4.147, 1.159, 3.543], [6.289, 10.46, 2.487], [9.685, 10.588, 4.569], [3.718, 4.935, 7.884], [9.112, 9.844, 7.778], [10.614, 4.117, 9.704], [8.545, 11.084, 1.435], [2.853, 8.385, 4.33], [3.852, 7.608, 6.353], [1.886, 1.431, 9.558], [7.589, 9.245, 4.276], [3.751, 8.079, 2.132], [8.314, 0.836, 11.738], [2.725, 4.257, 11.588], [11.552, 7.902, 3.619], [5.409, 0.828, 10.246], [1.451, 6.878, 6.167], [6.636, 4.651, 6.585]]}}, "run_times": ["melt and quenches on learned NEPs in LAMMPS, and an anneal on PET-MAD-S 1.6, 6 runs (100 atoms): 4,361 to 5,516 s each on 4 vCPUs (AMD EPYC).", "r²SCAN+rVV10 relaxation in VASP, 5 runs (100 atoms): 314 to 551 s each on 16 vCPUs (AMD EPYC, Intel Xeon).", "r²SCAN response to a field in VASP, 3 runs (100 atoms): 969 to 1,560 s each on 16 vCPUs (AMD EPYC, Intel Xeon).", "r²SCAN+rVV10 force constants in VASP, 3 runs (100 atoms): 662 to 717 s each on 16 vCPUs (AMD EPYC).", "r²SCAN+rVV10 elastic constants in VASP, 5 runs (100 atoms): 675 to 1,409 s each on 16 vCPUs (AMD EPYC, Intel Xeon).", "HSE06 levels in VASP, 3 runs (100 atoms): 93 to 124 s each on 16 vCPUs (AMD EPYC, Intel Xeon).", "r²SCAN optical spectrum in VASP, 3 runs (100 atoms): 476 to 563 s each on 16 vCPUs (AMD EPYC)."]}